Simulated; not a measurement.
{"formula": "Y5Al2Sb2", "space_group": "Cmce", "property": "magnetic ground state among collinear orders", "method": {"name": "r²SCAN+rVV10", "program": "dft", "known_error": "On metals with no moment on V to Ni or in an f shell in our tests, it told rightly whether a magnet has a net moment or is an antiferromagnet in 4 of 7, gave moments to 7 of 18 that have no magnetic order, and made weak magnets' moments several times too large. Its competing phases and elements may have used any of our builds. Put on one zero, their energies agreed within 0.13 meV per atom in nine of ten, but about one magnetic run in fifty ended in another state."}, "notes": ["The moments are spins alone, and a site's is that within a sphere whose radius is about 0.4 of its atom's shortest bond.", "A label such as Y1 counts that element's sites, in the structure's order.", "The values with spin–orbit coupling rest on a further run, with no atom moved and the spins started along c. All the others leave it out.", "The polarisation is averaged over about 0.1 eV."], "caution": "Some of these results are doubtful; see the notes after them.", "values": {"magnetic_order": "ferromagnetic", "kind_of_order_is_decided_in_this_method": false, "net_moment_μB_per_formula_unit": 0.88, "magnetisation_T": 0.042, "site_moments_μB": {"Y1": 0.1, "Y2": 0.08}, "spin_polarisation_at_fermi_level_percent": 40, "with_spin_orbit": {"net_spin_moment_μB_per_formula_unit": 0.86}, "without_it_on_the_same_k_points": {"net_spin_moment_μB_per_formula_unit": 0.86}, "list_of_orders": [{"order": "parallel spins", "energy_meV_per_magnetic_atom": 0}, {"order": "no moments", "energy_meV_per_magnetic_atom": 4.0}]}, "structure": {"cell": {"a": 15.434, "b": 7.979, "c": 7.976}, "sites": [["Y", "4a", 0, 0, 0], ["Y", "16g", 0.1331, 0.1707, 0.3314], ["Al", "8f", 0, 0.121, 0.6204], ["Sb", "8d", 0.2045, 0, 0]], "relaxed_in": "r²SCAN+rVV10", "starting_structure": "a calculated one from the Alexandria database"}, "ground_state": {"method": "r²SCAN+rVV10", "program": "dft", "energy_above_hull_meV_per_atom": 0}, "notes_on_the_results": {"notes": ["By their coarse meshes of k-points, the list's energies can be several meV off.", "The magnetic order is undecided, since the lowest states are too close to rank with confidence. One of them has no moments, and the values are for another. DFT often gives a metal weak moments that the real one lacks, so this one's may not be real.", "This is the lowest state found from seven collinear starts. The list's distances and energies, per Y, are from rougher runs with fewer k-points, on the structure relaxed from parallel spins. With the full k-points, and relaxed only where that promised a gain, the best other state lies 3.7 meV per Y higher.", "It isn't a half-metal: the minority spin has a gap of 0.22 eV, but the Fermi level lies 0.14 eV above it."]}}